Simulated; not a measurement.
{"formula": "CaMg2Pd2", "space_group": "I4/mmm", "property": "electric field gradients and quadrupole couplings", "method": {"name": "r²SCAN", "program": "our DFT code", "known_error": "In our tests on 74 crystals, 83 quadrupole couplings of various elements lay typically 10% from the measured ones, and within 25% four times in five, though small ones can be far off."}, "notes": ["The gradients are for atoms at rest. Vzz is the tensor's principal value of largest size. A coupling is the size of eQVzz/h, for the isotope's tabulated quadrupole moment Q (Stone, IAEA, INDC(NDS)-0833, 2021).", "The gradient at Pd is what is left of large parts that cancel. In our repeats of gradients over 0.3 × 10²¹ V/m² that passed our other checks, our DFT code's and VASP's sizes differed by over a quarter at 3 of 36 sites of Pd and 12 of 55 of Pt."], "caution": "Some of these results are doubtful; see the notes after them.", "structure": {"cell": {"a": 4.19, "c": 11.867}, "sites": [["Ca", "2a", 0, 0, 0], ["Mg", "4d", 0, 0.5, 0.25], ["Pd", "4e", 0, 0, 0.3896]], "relaxed_in": "r²SCAN", "starting_structure": "a calculated one from the Alexandria database"}, "values": {"sites": {"Ca": {"Vzz_1e21_V_per_m2": 2.18, "asymmetry": 0.0, "isotope": "43Ca", "quadrupole_coupling_size_MHz": 2.15, "highest_NQR_line_MHz": 0.461}, "Mg": {"Vzz_1e21_V_per_m2": 0.22, "asymmetry": 0.0, "Vzz_axis": "along c", "isotope": "25Mg", "quadrupole_coupling_size_MHz": 1.06, "highest_NQR_line_MHz": 0.318}, "Pd": {"Vzz_1e21_V_per_m2": -5.11, "asymmetry": 0.0, "isotope": "105Pd", "quadrupole_coupling_size_MHz": 81.6, "highest_NQR_line_MHz": 24.5}}}, "ground_state": {"method": "r²SCAN", "program": "our DFT code", "energy_above_hull_meV_per_atom": 74, "magnetic_order": "none"}, "notes_on_the_results": {"notes": ["At Ca and Pd, a coarser mesh of k-points may change the gradient by up to a quarter, or by 0.04 × 10²¹ V/m² where it is small."]}, "run_times": {"this_property": ["Our DFT code, r²SCAN single point with electric field gradients, 2 runs (5 atoms): 12 s (1,944 k-points) and 22 s (4,000 k-points) on 4 vCPUs (AMD EPYC)."]}}